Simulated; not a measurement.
{"formula": "Ag2Au9Sb", "space_group": "P4/mmm", "property": "Mössbauer parameters", "of": {"nucleus": "197Au"}, "method": {"name": "r²SCAN", "program": "dft", "known_error": "Those of linear gold(I) were 11 to 38% too small, and those of square-planar gold(III) up to 1.9 mm/s off, most of all where the measured one is near zero."}, "notes": ["Spin–orbit coupling is left out, which can move the gradients at and beside Au and Sb. In our tests it moved some heavy elements' by next to nothing, and Bi's in Bi₂Se₃ by over half."], "caution": "Some of these results are doubtful; see the notes after them.", "structure": {"cell": {"a": 4.157, "c": 12.581}, "sites": [["Ag", "2g", 0, 0, 0.339], ["Au", "1c", 0.5, 0.5, 0], ["Au", "2e", 0, 0.5, 0.5], ["Au", "2h", 0.5, 0.5, 0.3396], ["Au", "4i", 0, 0.5, 0.1775], ["Sb", "1a", 0, 0, 0]], "relaxed_in": "r²SCAN", "starting_structure": "a calculated one from the Alexandria database"}, "values": {"sites": {"Au1": {"isomer_shift_mm_per_s": null, "quadrupole_splitting_mm_per_s": -0.47, "Vzz_1e21_V_per_m2": -4.47, "asymmetry": 0, "Vzz_axis": "along c"}, "Au2": {"isomer_shift_mm_per_s": null, "quadrupole_splitting_mm_per_s": -0.59, "Vzz_1e21_V_per_m2": -5.52, "asymmetry": 0.23, "Vzz_axis": "at right angles to c"}, "Au3": {"isomer_shift_mm_per_s": null, "quadrupole_splitting_mm_per_s": -0.45, "Vzz_1e21_V_per_m2": -4.27, "asymmetry": 0, "Vzz_axis": "along c"}, "Au4": {"isomer_shift_mm_per_s": null, "quadrupole_splitting_mm_per_s": -0.6, "Vzz_1e21_V_per_m2": -5.61, "asymmetry": 0.17, "Vzz_axis": "at right angles to c"}}}, "ground_state": {"method": "r²SCAN", "program": "dft", "energy_above_hull_meV_per_atom": 52, "magnetic_order": "none"}, "notes_on_the_results": {"notes": ["The parameters are for atoms at rest. Velocities are for the γ ray of 77.3 keV. The splitting has the sign of eQVzz, for the ground level's tabulated quadrupole moment Q of +547 mb (Stone, IAEA, INDC(NDS)-0833, 2021). A site's number counts its element's sites in the structure's order.", "At Au1 the isomer shift comes out as −0.08 mm/s.", "At Au1, a coarser mesh of k-points changes the quadrupole splitting by 0.04 mm/s.", "At Au2 the isomer shift comes out as −0.15 mm/s.", "At Au3 the isomer shift comes out as −0.27 mm/s.", "At Au4 the isomer shift comes out as −0.20 mm/s.", "By Löwdin's projections in the DFT code, Au1's d orbitals hold 9.73 electrons, and dxy + dx²−y² − (dxz + dyz)/2 − dz² is −0.05, with z along the axis of Vzz; Au2's d orbitals hold 9.79 electrons, and dxy + dx²−y² − (dxz + dyz)/2 − dz² is +0.01, with z along the axis of Vzz; Au4's d orbitals hold 9.77 electrons, and dxy + dx²−y² − (dxz + dyz)/2 − dz² is −0.01, with z along the axis of Vzz. These counts move charge from anions to cations, so they compare only between sites with like neighbours, and to about 0.03 electron. A positive imbalance makes Vzz more positive, but uneven p orbitals, which aren't counted, often outweigh it.", "The isomer shift is against a source in Pt, from the density at the nucleus by a straight line that is fitted to the measured shifts of 12 sites. It misses those by nearly a fifth of their range, so the shift isn't given as a value."]}, "run_times": {"this_property": ["r²SCAN single point with electric field gradients (12 atoms, 864 k-points): 77 s on 4 vCPUs (Intel Xeon).", "r²SCAN single point with electric field gradients on a coarser k-mesh as a check (12 atoms, 392 k-points): 26 s on 4 vCPUs (Intel Xeon).", "r²SCAN single point (12 atoms, 392 k-points): 35 s on 4 vCPUs (Intel Xeon).", "Together these used 9.2 vCPU-minutes."]}}